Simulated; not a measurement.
{"formula": "Cu2ZnO4", "space_group": "Fd-3m", "property": "surface energy and band edges", "of": {"face": "(1 0 0)", "terminations": ["2 O, with 2 Cu at 0.09 Å beneath it as cut", "Zn, with 2 O at 0.94 Å beneath it as cut"]}, "method": {"name": "r²SCAN on a slab, with HSE06 for the band edges that are marked so", "program": "dft", "known_error": "We haven't tested such a face's values against measurement."}, "notes": ["The slab was started in the crystal's magnetic order, and no other was tried at the face.", "The surface stress is rough: in our test on one face of a metal, it went from 0.8 to 1.9 N/m with the mesh and the thickness.", "The moments are sizes, for each element's outermost atoms, however deep those lie. Each is within a sphere whose radius is about 0.4 of its atom's shortest bond, so a change in that bond at the face changes the value by that alone.", "The cut breaks 11.7 Cu–O (1.98 Å) and 5.9 Zn–O (1.95 Å) bonds per nm², for the two new faces together.", "The slab's two sides differ, so its energy and stress are their means, and any pair of numbers is in the order of the terminations.", "The slab's atoms weren't shaken in DFT, so any distortion that orders the orbitals at the face may have been missed. In our tests with a U on six faces whose ions have a choice of orbitals, shaking lowered two surface energies, by 12 and 23%.", "The slab is bare and stoichiometric. A learned potential (PET-OMat) chose its cut and starting positions, from which r²SCAN relaxed it, with its middle held. A reconstruction may have been missed.", "The remaining notes are on the crystal's structure and ground state.", "A non-collinear magnetic order, of which none was calculated, may be lower.", "r²SCAN can choose the wrong magnetic order, or give one to a crystal that really has none."], "caution": "Some of these results are doubtful; see the notes after them.", "structure": {"origin_choice": 2, "cell": {"a": 8.268}, "sites": [["Cu", "16c", 0, 0, 0], ["Zn", "8b", 0.375, 0.375, 0.375], ["O", "32e", 0.239, 0.239, 0.239]], "relaxed_in": "r²SCAN", "starting_structure": "a calculated one from the Materials Project", "slab": {"atoms": 70, "thickness_A": 20.7, "surface_cell": {"a": 5.85, "b": 5.85, "gamma": 90.0}}}, "values": {"mean_surface_energy_J_per_m2": 1.27, "ionisation_energy_eV": null, "electron_affinity_eV": null, "mean_tensile_surface_stress_averaged_over_directions_N_per_m": 1.2, "outer_atoms_move_out_from_slab_middle_A": [{"O": 0.0}, {"Zn": -0.75}], "moment_within_spheres_of_topmost_atoms_μB": [{"O": 0.04, "Cu": 0.14}, {"O": 0.23, "Cu": 0.6}], "their_moment_within_spheres_in_the_crystal_μB": [{"O": 0.45, "Cu": 1.03}, {"O": 0.45, "Cu": 1.03}]}, "ground_state": {"method": "r²SCAN", "program": "dft", "energy_above_hull_meV_per_atom": 0, "magnetic_order": "ferromagnetic"}, "notes_on_the_results": {"notes": ["Once relaxed, the slab seems to have an electric field inside, which tilts its levels from one face to the other. So its levels are unreliable, and aren't given as values.", "The slab has no gap. That may be because its faces have states of their own or charge passes between them, but also because its d or f electrons have filled other orbitals than in the crystal, so all its values are doubtful.", "The surface stress isn't converged with thickness: a thinner slab gives 1.5 N/m.", "Another cut of this face gives 1.27 J/m², as the mean of its two sides.", "Another cut of this face gives 1.27 J/m².", "The remaining notes are on the crystal's structure and ground state.", "Without a U, the gap in r²SCAN of a compound with moments on an open d shell can be several times too narrow."]}, "run_times": {"this_property": ["The learned potential PET-OMat, first guess at the structure, which DFT may not use (14 atoms): 8 s on 4 vCPUs (AMD EPYC).", "The learned potential PET-OMat, screening and relaxations of candidate slabs, 4 runs: from 81 s (at most 96 atoms, 1 face) to 5.4 min (at most 96 atoms, 6 faces) on 16 vCPUs (AMD EPYC), summing to 13 min.", "r²SCAN single point, 34 runs (spin-polarised): from 19 s (42 atoms, 16 k-points, cell with vacuum) to 11 min (112 atoms, 15 k-points, cell with vacuum) on 16 vCPUs (AMD EPYC), summing to 2.0 h.", "r²SCAN single point, 3 runs (14 atoms, spin-polarised): from 26 s (200 k-points) to 42 s (210 k-points) on 4 vCPUs (AMD EPYC), summing to 1.7 min.", "r²SCAN single point, 7 runs (spin-polarised, cell with vacuum): from 9.6 min (112 atoms, 60 k-points) to 16 min (140 atoms, 60 k-points) on 32 vCPUs (AMD EPYC), summing to 86 min.", "r²SCAN relaxation in a fixed cell, 17 runs (spin-polarised, cell with vacuum): from 28 s (42 atoms, 16 k-points, 6 steps) to 12 min (140 atoms, 12 k-points, 8 steps) on 16 vCPUs (AMD EPYC), summing to 76 min.", "r²SCAN relaxation in a fixed cell, 3 runs (28 k-points, spin-polarised, cell with vacuum): from 8.2 min (112 atoms, 6 steps) to 12 min (140 atoms, 8 steps) on 32 vCPUs (AMD EPYC), summing to 29 min.", "HSE06 single point with band energies (14 atoms, 4×4×4 k-mesh, bands at 2 k-points, spin-polarised): 24 s on 16 vCPUs (AMD EPYC).", "r²SCAN single point with band energies, 2 runs (14 atoms, bands at 1 k-point, spin-polarised): 9 s (4×4×4 k-mesh) and 10 s (5×5×5 k-mesh) on 4 vCPUs (AMD EPYC).", "r²SCAN single point with band energies, 2 runs (140 atoms, spin-polarised, cell with vacuum): 9.3 min (49 k-points, bands at 16 k-points) and 11 min (15 k-points, bands at 18 k-points) on 16 vCPUs (AMD EPYC).", "HSE06 single point, 2 runs (42 atoms, 16 k-points, spin-polarised, cell with vacuum): 4.2 to 4.7 h each on 16 vCPUs (AMD EPYC).", "HSE06 single point, 3 runs (spin-polarised, cell with vacuum): from 2.2 h (84 atoms, 6 k-points) to 5.0 h (70 atoms, 8 k-points) on 32 vCPUs (AMD EPYC), summing to 12 h.", "HSE06 single point, with its SCF unconverged, 2 runs (8 k-points, spin-polarised, cell with vacuum): 13 min (70 atoms) and 21 min (84 atoms) on 32 vCPUs (AMD EPYC).", "HSE06 single point, unfinished, 2 runs (84 atoms, spin-polarised, cell with vacuum): 5.0 h (8 k-points) and 5.0 h (9 k-points) on 32 vCPUs (AMD EPYC).", "Together these used 983 vCPU-hours.", "These runs were for 8 cuts of its faces together."]}}